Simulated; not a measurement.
{"formula": "Zr2O(PO4)2", "space_group": "Cmce", "property": "effective masses", "method": {"name": "r²SCAN without spin–orbit coupling or phonons, as the bare bands' conductivity masses, averaged over each edge's carriers at 300 K", "program": "The DFT code and BoltzTraP2 26.3.1"}, "notes": ["A carrier's mass is the harmonic mean over directions.", "The distance to the next band is the least at one k-point, among the states within 0.1 eV of the edge.", "Values are capped at 50 mₑ. A heavier mass is only rough, and the interpolation's noise can make it far too light.", "Coordinates of k are in the reciprocal axes of the conventional cell.", "The remaining notes are on the crystal's structure and ground state.", "The gap in r²SCAN is typically 20 to 30% too narrow, by our tests."], "caution": "Some of these results are doubtful; see the notes after them.", "values": {"electron_mass_mₑ": 2.0, "electron_masses_by_direction_mₑ": {"along b": 1.2, "along a": 1.5, "along c": "over 50"}, "electron_density_of_states_mass_mₑ": 6.9, "effective_density_of_conduction_states_at_300_K_per_cm3": 4.6e+20, "conduction_bottom_at": "zone-boundary point k = (0.5, 0.5, 0.5)", "distance_to_the_next_conduction_band_eV": 0.0, "hole_mass_mₑ": 3.9, "hole_masses_by_direction_mₑ": {"along b": 2.8, "along a": 2.8, "along c": 16}, "hole_density_of_states_mass_mₑ": 5.9, "effective_density_of_valence_states_at_300_K_per_cm3": 3.6e+20, "valence_top_at": "zone-boundary point k = (0, 0, 0.5)", "distance_to_the_next_valence_band_eV": 0.0}, "structure": {"cell": {"a": 6.665, "b": 8.704, "c": 11.923}, "sites": [["Zr", "8f", 0, 0.2057, 0.0626], ["P", "8f", 0, 0.1067, 0.3533], ["O", "4a", 0, 0, 0], ["O", "8f", 0, 0.0632, 0.6229], ["O", "8f", 0, 0.1384, 0.229], ["O", "16g", 0.1753, 0.1903, 0.415]], "relaxed_in": "r²SCAN", "starting_structure": "a measured one from the Crystallography Open Database"}, "ground_state": {"method": "r²SCAN", "program": "dft", "energy_above_hull_meV_per_atom": 0, "magnetic_order": "none"}, "notes_on_the_results": {"notes": ["Electrons, whose edge lies at the zone-boundary point k = (0.5, 0.5, 0.5): 1.22 mₑ along b, 1.48 along a and 99 along c, with a harmonic mean of 1.99. Their density-of-states mass, with all bands and valleys, is 6.91 mₑ. Two bands meet at the edge.", "Two bands meet at the valence top."], "on_the_method": {"known_error": "We have no test on bands as narrow as its holes', whose masses depend strongly on the functional, and whose real carriers often hop as small polarons, while in our tests the electrons' masses of 12 semiconductors were 8% off HSE06's."}}, "run_times": {"this_property": ["r²SCAN single point with band energies, 5 runs (26 atoms, 30 k-points): from 9 s (bands at 40 k-points) to 40 s (bands at 255 k-points) on 16 vCPUs, summing to 2.3 min.", "r²SCAN single point with band energies (26 atoms, 30 k-points, bands at 1 k-point): 10 s on 4 vCPUs (AMD EPYC).", "BoltzTraP2, band interpolation and Boltzmann transport (26 atoms, 12 bands, 494 irreducible k-points): 6 s on 4 vCPUs (Intel Xeon).", "Together these used 38 vCPU-minutes."]}}